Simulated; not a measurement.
{"formula": "Li6FeO4", "space_group": "P4_2/nmc", "property": "effective masses", "method": {"name": "r²SCAN+U without spin–orbit coupling or phonons, as the bare bands' conductivity masses, averaged over each edge's carriers at 300 K", "program": "The DFT code and BoltzTraP2 26.3.1"}, "notes": ["A carrier's mass is the harmonic mean over directions.", "The distance to the next band is the least at one k-point, among the states within 0.1 eV of the edge.", "A density-of-states mass is that of one band with both spins which would hold as many carriers.", "The moments are held in their order, which a real crystal may have lost at 300 K. Another order, even of nearly the same energy, can halve or double a heavy mass.", "These masses can depend strongly on the U, and with the same U two codes differed by a quarter in one of our tests. Real carriers in such a crystal may hop as small polarons, which are left out.", "The remaining notes are on the crystal's structure and ground state.", "In our tests on oxides, the gap in r²SCAN with a U missed measured ones by 0.5 eV on average, and was about as often too wide as too narrow.", "r²SCAN+U can choose the wrong magnetic order, or give one to a crystal that really has none."], "caution": "Some of these results are doubtful; see the notes after them.", "structure": {"origin_choice": 2, "cell": {"a": 6.584, "c": 4.585}, "sites": [["Li", "4d", 0.25, 0.25, 0.2003], ["Li", "8f", 0.5353, 0.4647, 0.25], ["Fe", "2a", 0.75, 0.25, 0.75], ["O", "8g", 0.25, 0.0173, 0.4605]], "relaxed_in": "r²SCAN+U (U = 2.5 eV on Fe)", "starting_structure": "a calculated one from the Materials Project"}, "values": {"electron_mass_mₑ": 0.64, "electron_masses_by_direction_mₑ": {"in the ab plane": 0.65, "along c": 0.63}, "electron_density_of_states_mass_mₑ": 0.39, "effective_density_of_conduction_states_at_300_K_per_cm3": 6.2e+18, "conduction_bottom_at": "Γ", "distance_to_the_next_conduction_band_of_its_spin_eV": 1.3, "distance_to_the_conduction_bottom_of_the_other_spin_eV": 0.34, "hole_mass_mₑ": 9.8, "hole_masses_by_direction_mₑ": {"in the ab plane": 16, "along c": 5.6}, "hole_density_of_states_mass_mₑ": 6.3, "effective_density_of_valence_states_at_300_K_per_cm3": 3.9e+20, "valence_top_at": "Γ", "distance_to_the_next_valence_band_of_its_spin_eV": 0.0, "distance_to_the_valence_top_of_the_other_spin_eV": 1.39}, "ground_state": {"method": "r²SCAN+U", "program": "dft", "energy_above_hull_meV_per_atom": 37, "magnetic_order": "ferromagnetic", "kind_of_order_is_decided_in_this_method": false}, "notes_on_the_results": {"notes": ["The remaining notes are on the crystal's structure and ground state.", "The lowest calculated mixture of competing phases rests on the fitted energy of Fe, with which that metal's compounds are usually off by 0.1 eV for each of its atoms, and seldom by over 0.3. Alloys and other metal-rich compounds of Fe are left out in r²SCAN+U, and one of them might lower the mixture.", "The magnetic order is undecided, since the lowest states are too close to rank with confidence.", "The gap depends on the order: in r²SCAN+U and on the same k-points, another state, with opposed spins and no net moment, has a gap that is 0.26 eV wider."], "on_the_method": {"known_error": "We have no test on magnets or on bands as narrow as its holes', whose masses depend strongly on the functional and the U, and whose real carriers often hop as small polarons."}}, "run_times": {"this_property": ["r²SCAN+U single point with band energies, 5 runs (22 atoms, 192 k-points, spin-polarised): from 13 s (bands at 92 k-points) to 50 s (bands at 320 k-points) on 16 vCPUs, summing to 2.3 min.", "BoltzTraP2, band interpolation and Boltzmann transport (22 atoms, 6 bands, 183 irreducible k-points): 3 s on 4 vCPUs (AMD EPYC).", "Together these used 37 vCPU-minutes."]}}